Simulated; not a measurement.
{"formula": "Tl3La2CeTe6", "space_group": "C2/m", "property": "magnetic ground state among collinear orders", "method": {"name": "r²SCAN+rVV10", "program": "dft", "known_error": "On compounds of Ce, Yb and the actinides in our tests, it told rightly whether a magnet has a net moment or is an antiferromagnet in 29 of 41, and gave moments to 30 of 43 that have no magnetic order. Its competing phases and elements may have used any of our builds. Put on one zero, their energies agreed within 0.13 meV per atom in nine of ten, but about one magnetic run in fifty ended in another state."}, "notes": ["The moments are spins alone, and a site's is that within a sphere whose radius is about 0.4 of its atom's shortest bond.", "The values with spin–orbit coupling rest on a further run, with no atom moved and the spins started along c. All the others leave it out. A small change in Ce's spin doesn't show that the coupling matters little.", "r²SCAN leaves the 4f electron of trivalent Ce at the Fermi level, which can make an insulator a metal. A partly filled 4f shell has several states in r²SCAN, and a calculation can end in one that is up to 0.1 eV per atom above the lowest.", "The moment on Ce is the spin alone, without the orbital moment, which opposes the spin and is usually larger."], "caution": "Some of these results are doubtful; see the notes after them.", "values": {"magnetic_order": "ferromagnetic", "kind_of_order_is_decided_in_this_method": false, "net_moment_μB_per_formula_unit": 1.0, "magnetisation_T": 0.026, "site_moments_μB": {"Ce": 1.05}, "with_spin_orbit": {"sizes_of_spin_moments_μB": {"Ce": 1.04}, "net_spin_moment_μB_per_formula_unit": 0.99}, "without_it_on_the_same_k_points": {"sizes_of_spin_moments_μB": {"Ce": 1.05}, "net_spin_moment_μB_per_formula_unit": 1.0}, "list_of_orders": [{"order": "spins opposed in 2/3 of the Ce–Ce pairs at 8.00 Å and all at 8.47 Å", "energy_meV_per_magnetic_atom": -55}, {"order": "parallel spins with another filling of the orbitals", "energy_meV_per_magnetic_atom": -55}, {"order": "parallel spins", "energy_meV_per_magnetic_atom": 0}, {"order": "spins opposed in 2/3 of the Ce–Ce pairs at 8.00 Å and none at 8.47 Å", "energy_meV_per_magnetic_atom": 0.1}]}, "structure": {"cell": {"a": 8.001, "b": 13.857, "c": 8.468, "beta": 108.36}, "sites": [["Tl", "2a", 0, 0, 0], ["Tl", "4g", 0, 0.3327, 0], ["La", "4h", 0, 0.1665, 0.5], ["Ce", "2d", 0, 0.5, 0.5], ["Te", "4i", 0.2443, 0, 0.7254], ["Te", "8j", 0.2403, 0.3345, 0.7245]], "relaxed_in": "r²SCAN+rVV10", "starting_structure": "a calculated one from the Alexandria database"}, "ground_state": {"method": "r²SCAN+rVV10", "program": "dft", "energy_above_hull_meV_per_atom": 0}, "notes_on_the_results": {"notes": ["By their coarse meshes of k-points, the list's energies can be several meV off.", "The magnetic order is undecided, since the lowest states are too close to rank with confidence. One of them has opposed spins and no net moment, and the values are for another.", "This is the lowest state found from seven collinear starts. The list's distances and energies, per Ce, are from rougher runs with fewer k-points, on the structure relaxed from parallel spins. With the full k-points, and relaxed only where that promised a gain, the best other state lies within 0.1 meV per Ce of it. The list leaves out further states, from +0.6 up.", "The rougher runs and the final ones disagree by far more than their k-points explain, so they probably reached different fillings of the orbitals. So the differences from parallel spins in the list aren't couplings of the spins, and the order is in doubt.", "Beside the open 4f shell of trivalent Ce, the gap in r²SCAN+rVV10 usually opens at the 4f levels, and one of this size was typically a third of HSE06's in our tests."]}}